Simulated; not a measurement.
{"material": "amorphous Al₅₇Si₂₅Mg₁₈ oxide", "nominal_atomic_percent": {"Al": 22.49, "Mg": 7.1, "O": 60.55, "Si": 9.86}, "how_its_cells_were_made": "The learned potential PET-MAD-S 1.6 cooled 6 melts of about 98 atoms (starting temperature 3500 to 4300 K) at 76 to 95 K/ps, with its pressure corrected to DFT's, to 45% of their starting temperature, and then to 300 K in a few ps. VASP, in r²SCAN+rVV10 without spin, then relaxed each glass's atoms and volume at 0 K. Springs kept the hot anions from pairing. So fast a quench leaves more disorder than a real glass has, and the composition may really crystallise or unmix.", "cells": 6, "density": {"method": "The volume that VASP's r²SCAN+rVV10 gave after the learned potential's quench.", "known_error": "It was 4% from the measured density (root mean square) in 45 oxide glasses and dense films.", "g_per_cm3": 2.93}, "thermal_conductivity": {"method": "Calculated by the harmonic theory of Allen and Feldman, in r²SCAN+rVV10 without spin, by our plane-wave PAW DFT code. That relaxed each cell's atoms again at its volume, to 0.003 eV/Å, and found its force constants by perturbation theory, at 500 eV and Γ. They were interpolated to 4×4×4 wavevectors, with the long-ranged forces of the Born charges. A mode's diffusivity sums its couplings to the others by the heat flux, and we gave that sum's delta function a Gaussian's standard deviation of 1.5 to 1.6 meV, which is four spacings of the lower half of the modes. The modes have Bose–Einstein statistics, and the structure is frozen at every temperature. Anharmonicity, the long free paths of sound waves, any electrons' heat and a film's interfaces are left out.", "known_error": "It usually reads low, and it failed its check on films. For about 55 bulk oxide glasses at room temperature, it gave a median 0.8 of the measured value, and 0.65 to 1.1 for eight in ten. About a quarter of those were measured as diffusivities, which we multiplied by our own heat capacities. For 19 oxide and nitride films the median was 0.8 too, but that range was 0.5 to 1.6, and it predicted the changes between one laboratory's films no better than assuming none. In–Zn and In–Ga–Zn oxides read 0.45 to 0.75, and no oxide of Hf or Zr could be checked. Other temperatures are nearly unchecked, and the cold values can be much lower still, as Si₃N₄'s was at 100 K.", "numerical_tests": "In tests on three to fourteen oxide cells each, other k-points, a higher cutoff or HSE06 moved the value at 300 K by under 2%. Twice the atoms moved Al₂O₃'s by 2%, and SiO₂'s by −1 ± 8%. VASP's force constants, with our own sum, agreed within 3% in two cells.", "at_300_k_w_per_m_k": 1.29, "its_standard_error_over_the_cells": 0.03, "by_cell_at_300_k_w_per_m_k": {"1": 1.23, "2": 1.3, "3": 1.38, "4": 1.2, "5": 1.31, "6": 1.31}, "thermal_diffusivity_at_300_k_mm2_per_s": 0.558, "by_temperature_w_per_m_k": {"100 K": 0.533, "150 K": 0.819, "200 K": 1.03, "250 K": 1.18, "300 K": 1.29, "400 K": 1.43, "500 K": 1.51, "600 K": 1.56}}, "minimum_thermal_conductivity": {"method": "Cahill and Pohl's formula, for comparison, with the speeds of sound from Voigt's averages of VASP's r²SCAN+rVV10 elastic constants. For those a learned potential proposed how the ions follow a strain.", "known_error": "For about 75 oxides and nitrides, the value at 300 K was a median 1.0 times the measured one, and 0.7 to 1.6 for eight in ten. Such cells' Young's moduli average about a fifth under the measured ones, so the speeds are probably a tenth low.", "longitudinal_and_transverse_speeds_km_per_s": [7.42, 4.0], "at_300_k_w_per_m_k": 1.3, "at_high_temperature_w_per_m_k": 1.7}, "thermodynamics": {"method": "Our harmonic sums over the same r²SCAN+rVV10 modes of our DFT code, at constant volume.", "known_error": "They weren't checked against measurements. They leave out anharmonicity, expansion, the glass transition and the configurational entropy.", "heat_capacity_j_per_g_k": {"100 K": 0.244, "150 K": 0.418, "200 K": 0.568, "250 K": 0.691, "300 K": 0.789, "400 K": 0.928, "500 K": 1.01, "600 K": 1.07}, "vibrational_entropy_at_300_k_j_per_k_and_mole_of_atoms": 13.8, "zero_point_energy_mev_per_atom": 92.3}, "vibrations": {"method": "Our sums over the same harmonic r²SCAN+rVV10 modes and Allen–Feldman diffusivities of our DFT code, with the cells pooled. A participation ratio is 1 where all atoms share a mode's energy equally.", "known_error": "They weren't checked against measurements. In four cells of various glasses, VASP's wavenumbers agreed within about 5 cm⁻¹ (root mean square). So small a cell describes the lowest band poorly, and overstates a localised mode's participation ratio.", "columns": ["per cent of the modes", "their mean diffusivity in mm²/s", "per cent of the conductivity at 300 K", "their mean participation ratio at Γ", "per cent of the infrared intensity at Γ, by the Born charges of every cell"], "by_wavenumber_per_cm": {"0 to 100": [3.1, 1.18, 10.2, 0.35, 0.6], "100 to 200": [11.6, 0.744, 23.0, 0.46, 2.1], "200 to 300": [14.5, 0.643, 23.2, 0.48, 4.3], "300 to 400": [14.5, 0.573, 18.5, 0.49, 8.4], "400 to 500": [12.5, 0.471, 11.4, 0.48, 12.1], "500 to 600": [10.6, 0.378, 6.5, 0.41, 11.9], "600 to 700": [9.2, 0.305, 3.7, 0.34, 13.4], "700 to 800": [6.9, 0.217, 1.6, 0.24, 10.5], "800 to 900": [6.1, 0.18, 0.9, 0.15, 14.6], "900 to 1000": [5.4, 0.181, 0.6, 0.13, 10.1], "1000 to 1100": [4.0, 0.175, 0.3, 0.09, 7.8], "1100 to 1200": [1.6, 0.101, 0.1, 0.04, 3.7], "1200 to 1300": [0.2, 0.139, 0.0, 0.03, 0.7]}}, "dielectric_response": {"method": "Perturbation theory in r²SCAN+rVV10 by our DFT code, on a shifted 2×2×2 mesh, with the ions' part from the harmonic modes at Γ. One soft mode can dominate that part in a cell, so these are medians over every cell.", "known_error": "These weren't themselves checked against measurements. In 356 oxide cells both constants were a median 2% above those of a method in VASP, whose static constant erred by about 25% against measured oxides. That one was 1.6 to 1.8 times too high for five of nine films with much La or Zr, and only 0.4 to 0.6 of the four highest measured constants, those of Nb₂O₅, SrTa₂O₆, LaLuO₃ and a bismuth borate.", "electronic_dielectric_constant": 2.65, "static_dielectric_constant": 8.87, "mean_born_charges_e": {"Al": 2.75, "Mg": 2.06, "O": -1.77, "Si": 3.08}}, "run_times": ["r²SCAN+rVV10 relaxation, perturbation theory with a field and Allen–Feldman sums in our DFT code, 6 runs (96 to 99 atoms): 294 to 422 s each on 16 vCPUs (AMD EPYC)."]}